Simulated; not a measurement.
{"material": "amorphous SiO₂/largely crystalline HfO₂ with an oxide layer of 75% Ge and 25% Mg", "family": "dipole layers between amorphous silica and largely crystalline hafnia", "design": {"dopant": "Mg", "codopant": "Ge", "share": 75}, "added_cations_1e14_per_cm2": {"Ge": 5.44, "Mg": 1.81}, "method": "Learned potentials made this structure. NEP89 quenched the two films, and PET-MAD relaxed them, and then, with every mass set to 25 u, melted the middle of the stack at 5000 K, held it at 3200 K for 4.5 ps, cooled it to 1400 K in 9 ps and then to 100 K, and relaxed it. r²SCAN at 500 eV (PAW, Γ point, dipole correction) then relaxed it for up to 12 steps, towards 0.12 eV/Å. Atoms tagged 0 stayed where the potentials put them, and those tagged 2 moved as one body. The undoped stacks' and crystalline oxides' values were calculated beforehand in the DFT code, with the same PAW files. A threshold shift is the vacuum step of a blank, which is the same stack with a layer of HfO₂, less this stack's.", "check_against_measurements": "This method missed its check: for six elements, differences between mean shifts were 0.32 V off, where 0.25 was allowed and predicting no change gives 0.44. That supports a large change's direction, and not its size. The other quantities are unchecked. No measured shift was compared for Ge.", "limits": "There is no silicon channel, gate metal or fixed charge, and the layer was put at the interface by hand. The potentials have no explicit long-range electrostatics. PET-MAD's energies favour large dipoles more than r²SCAN's do, so it probably exaggerates differences between layers. The slab's free faces can set its gap. The melt's height is fixed by an assumed volume for each oxide, which the added thickness mostly repeats.", "note": "This is one small glass. Its step scatters from glass to glass by 0.6 to 1.2 V, depending on the layer, so only the mean of many is a prediction. A state's shares are as the DFT code divides it among the atoms, and another division would give other shares.", "zero_of_the_shifts": "The blank only adds HfO₂ to HfO₂, which should shift nothing, yet its vacuum step lies 0.26 ± 0.05 V from that of the stack with no layer, for an unknown cause. So the zero of these shifts is unsure by about that much, and those from the blank were mostly more negative than the measured ones. This layer's mean shift is negative from the blank and positive from the stack with no layer, so the calculation doesn't show which way it moves a threshold.", "threshold_shift_of_all_cells_V": {"mean": -0.193, "standard_error": 0.07, "cells": 127, "mean_from_the_stack_with_no_layer": 0.063}, "r2SCAN": {"vacuum_step_hafnia_less_silica_eV": -1.183, "slab_gap_eV": 3.716, "highest_filled_state_shares": {"Si": 0.0, "O": 0.95, "Hf": 0.0, "Ge": 0.03, "Mg": 0.01}, "lowest_empty_state_shares": {"Si": 0.05, "O": 0.58, "Hf": 0.02, "Ge": 0.32, "Mg": 0.03}, "threshold_shift_V": -0.058, "largest_force_left_eV_per_angstrom": 0.094, "dopants": {"Ge": {"effective_coordination_number": 3.94, "oxygen_bond_angstrom": 1.756, "share_of_its_oxygens_on_Si": 0.33, "share_of_its_oxygens_on_Hf": 0.28}, "Mg": {"effective_coordination_number": 4.53, "oxygen_bond_angstrom": 2.067, "share_of_its_oxygens_on_Si": 0.2, "share_of_its_oxygens_on_Hf": 0.7}}, "Si_O_Si_bridges": 43, "oxygens_on_one_Si": 10, "O_O_bonds": 0}, "structure_from_the_learned_potentials": {"cell_angstrom": [10.5, 10.5, 29.0], "elements": "Si Si O O O O Si Si O Si Si Si O O Si O O O O O Si Si Si O Si Si O O Si Si O Si O O O O O Si Si O O O O O O O O O O O Si O Si O O O Si O O O Si O O O O O O O O Si Si O O O O O Hf Hf Hf O O O Hf O O O O O Hf O Hf O Hf O O O O Hf O O Hf O Hf Hf Hf O O Hf Hf O Hf O O O O O Hf O O O O O Hf Hf Hf O Hf O Hf O O O O O O Hf O O O O O Hf O Hf Ge O Mg O O Ge O O O Ge O O O O O Ge O O Ge O Mg Ge", "tags": "1110111010001000001010101001111100010000111001100100101001011110011001011121111112121222212121211222122211121122221211122121211222111122222211211111111111111111111111", "positions_angstrom": [[0.509, 1.32, 10.307], [8.366, 0.855, 9.25], [1.723, 5.601, 9.505], [2.651, 1.291, 7.267], [10.346, 1.466, 11.796], [8.777, 8.859, 16.554], [3.482, 8.308, 12.432], [8.625, 1.405, 6.157], [5.753, 8.437, 17.82], [2.862, 2.906, 7.197], [1.826, 6.92, 8.55], [10.411, 3.842, 6.108], [3.116, 5.127, 13.715], [6.499, 3.457, 7.431], [7.624, 4.631, 7.475], [4.256, 3.054, 6.276], [7.015, 5.874, 6.651], [8.949, 10.359, 5.735], [3.07, 6.834, 11.877], [7.37, 8.236, 5.609], [8.936, 2.297, 11.782], [3.783, 0.12, 7.304], [2.08, 4.026, 9.794], [3.461, 9.398, 6.273], [10.078, 7.915, 16.465], [7.291, 8.768, 8.815], [8.755, 1.414, 7.801], [0.777, 3.225, 14.833], [1.873, 9.419, 14.965], [7.865, 6.09, 10.246], [9.352, 6.218, 10.906], [2.364, 5.442, 12.326], [2.096, 7.242, 5.404], [6.136, 8.044, 7.925], [7.091, 1.838, 5.671], [1.894, 5.707, 16.237], [9.135, 4.276, 7.02], [0.604, 6.722, 5.891], [6.324, 7.329, 6.462], [3.176, 3.6, 8.656], [0.762, 5.574, 12.586], [9.464, 3.79, 11.556], [8.026, 1.876, 10.471], [7.843, 4.937, 9.038], [9.776, 2.42, 5.526], [7.493, 7.677, 9.993], [1.652, 8.344, 9.324], [1.421, 3.504, 6.691], [3.222, 7.095, 7.727], [6.872, 7.098, 13.761], [3.409, 7.758, 6.249], [8.639, 8.682, 7.856], [7.06, 5.606, 13.086], [4.869, 7.239, 5.74], [3.225, 9.288, 11.22], [10.0, 7.893, 5.626], [8.78, 8.806, 6.208], [1.83, 0.473, 10.13], [7.026, 10.352, 9.063], [6.865, 5.63, 11.461], [9.743, 5.248, 12.152], [6.074, 4.397, 13.61], [0.92, 2.846, 9.769], [5.224, 0.85, 7.08], [3.758, 9.966, 8.765], [0.563, 8.504, 15.312], [2.658, 4.197, 11.313], [0.204, 5.249, 5.271], [0.657, 6.54, 7.509], [2.585, 9.597, 9.813], [5.748, 2.313, 6.559], [9.877, 0.351, 9.612], [1.094, 5.992, 19.979], [1.192, 3.984, 18.027], [7.999, 2.436, 23.724], [8.975, 0.589, 18.001], [8.031, 5.654, 17.74], [5.294, 4.099, 19.562], [5.01, 7.882, 19.646], [5.057, 8.616, 12.648], [3.81, 9.517, 19.961], [2.749, 5.941, 23.717], [9.927, 7.604, 19.676], [10.44, 2.439, 23.667], [0.544, 7.915, 17.891], [8.001, 5.935, 23.719], [2.742, 9.44, 23.721], [10.394, 7.692, 21.71], [9.145, 7.688, 23.296], [1.186, 0.665, 18.151], [6.558, 9.436, 22.196], [1.128, 2.387, 20.062], [9.146, 0.685, 23.299], [1.069, 9.378, 20.039], [7.672, 4.183, 21.907], [4.469, 4.194, 15.774], [6.366, 9.458, 20.032], [3.892, 0.687, 23.297], [5.145, 0.686, 21.712], [7.674, 0.684, 21.911], [2.424, 2.283, 18.266], [5.145, 7.685, 21.71], [3.893, 7.689, 23.294], [3.895, 4.188, 23.298], [10.237, 0.639, 19.591], [6.375, 2.356, 20.079], [2.957, 2.026, 16.281], [1.309, 5.941, 22.19], [7.728, 9.494, 18.205], [6.712, 6.294, 16.398], [6.559, 5.935, 22.195], [7.673, 7.687, 21.908], [5.145, 4.186, 21.714], [10.396, 0.687, 21.711], [9.06, 2.42, 19.625], [10.442, 5.94, 23.664], [2.175, 5.901, 18.268], [8.052, 1.865, 15.867], [3.742, 0.528, 18.081], [2.423, 7.692, 21.902], [2.424, 0.69, 21.905], [5.648, 1.686, 14.74], [6.558, 2.433, 22.197], [7.856, 2.281, 17.844], [1.306, 9.441, 22.191], [5.767, 9.127, 15.38], [5.101, 0.721, 19.587], [10.437, 9.441, 23.666], [1.309, 2.44, 22.193], [2.748, 2.44, 23.722], [9.189, 3.936, 17.49], [8.153, 7.517, 18.614], [9.112, 5.628, 19.591], [6.376, 0.719, 17.919], [5.184, 9.436, 23.664], [9.146, 4.185, 23.294], [5.19, 2.436, 23.67], [5.191, 5.94, 23.67], [7.994, 9.436, 23.729], [2.424, 4.189, 21.907], [5.95, 6.022, 19.996], [10.261, 3.987, 19.531], [10.395, 4.186, 21.708], [2.408, 9.466, 18.434], [5.618, 7.59, 16.293], [3.742, 4.826, 18.518], [4.41, 0.446, 16.221], [3.915, 2.483, 19.592], [8.046, 2.211, 13.108], [3.386, 5.513, 15.373], [3.288, 7.544, 18.529], [6.693, 4.052, 18.098], [3.435, 2.492, 13.643], [6.362, 8.775, 13.746], [4.121, 7.06, 15.607], [2.62, 8.648, 13.743], [9.048, 9.446, 19.828], [9.65, 6.316, 16.438], [1.562, 0.432, 14.433], [7.386, 1.272, 14.406], [7.421, 10.164, 13.589], [2.823, 9.515, 16.283], [2.048, 2.11, 14.751], [8.665, 5.371, 13.381], [0.159, 4.499, 16.138], [4.874, 3.274, 14.321]]}, "structure_after_r2SCAN": {"cell_angstrom": [10.5, 10.5, 29.0], "elements": "Si Si O O O O Si Si O Si Si Si O O Si O O O O O Si Si Si O Si Si O O Si Si O Si O O O O O Si Si O O O O O O O O O O O Si O Si O O O Si O O O Si O O O O O O O O Si Si O O O O O Hf Hf Hf O O O Hf O O O O O Hf O Hf O Hf O O O O Hf O O Hf O Hf Hf Hf O O Hf Hf O Hf O O O O O Hf O O O O O Hf Hf Hf O Hf O Hf O O O O O O Hf O O O O O Hf O Hf Ge O Mg O O Ge O O O Ge O O O O O Ge O O Ge O Mg Ge", "tags": "1110111010001000001010101001111100010000111001100100101001011110011001011121111112121222212121211222122211121122221211122121211222111122222211211111111111111111111111", "positions_angstrom": [[0.575, 1.263, 10.276], [8.406, 0.826, 9.252], [1.734, 5.582, 9.5], [2.651, 1.291, 7.267], [10.461, 1.369, 11.778], [9.2, 8.214, 16.611], [3.697, 8.087, 12.387], [8.625, 1.405, 6.157], [6.26, 7.838, 17.841], [2.862, 2.906, 7.197], [1.826, 6.92, 8.55], [10.411, 3.842, 6.108], [3.187, 4.878, 13.721], [6.499, 3.457, 7.431], [7.624, 4.631, 7.475], [4.256, 3.054, 6.276], [7.015, 5.874, 6.651], [8.949, 10.359, 5.735], [3.26, 6.614, 11.854], [7.37, 8.236, 5.609], [9.045, 2.162, 11.834], [3.783, 0.12, 7.304], [2.071, 3.998, 9.781], [3.461, 9.398, 6.273], [10.517, 7.285, 16.553], [7.291, 8.768, 8.815], [8.755, 1.414, 7.801], [1.172, 2.721, 14.957], [2.205, 8.914, 15.08], [7.893, 6.064, 10.257], [9.391, 6.122, 10.909], [2.455, 5.286, 12.35], [2.096, 7.242, 5.404], [6.136, 8.044, 7.925], [7.091, 1.838, 5.671], [2.292, 5.19, 16.377], [9.135, 4.276, 7.02], [0.604, 6.722, 5.891], [6.324, 7.329, 6.462], [3.176, 3.6, 8.656], [0.844, 5.482, 12.574], [9.508, 3.679, 11.619], [8.097, 1.781, 10.535], [7.843, 4.937, 9.038], [9.776, 2.42, 5.526], [7.534, 7.652, 9.981], [1.66, 8.33, 9.339], [1.421, 3.504, 6.691], [3.222, 7.095, 7.727], [6.749, 6.731, 13.914], [3.409, 7.758, 6.249], [8.639, 8.682, 7.856], [7.118, 5.343, 13.083], [4.869, 7.239, 5.74], [3.302, 9.106, 11.232], [10.0, 7.893, 5.626], [8.78, 8.806, 6.208], [1.903, 0.411, 10.21], [7.026, 10.352, 9.063], [6.909, 5.576, 11.478], [9.815, 5.159, 12.152], [6.229, 4.022, 13.481], [0.931, 2.792, 9.717], [5.224, 0.85, 7.08], [3.758, 9.966, 8.765], [0.968, 7.891, 15.375], [2.66, 4.07, 11.291], [0.204, 5.249, 5.271], [0.657, 6.54, 7.509], [2.64, 9.539, 9.855], [5.748, 2.313, 6.559], [9.934, 0.319, 9.558], [1.629, 5.326, 20.053], [1.683, 3.342, 18.095], [8.585, 1.767, 23.797], [9.522, -0.032, 18.061], [8.47, 5.047, 17.834], [5.823, 3.42, 19.645], [5.588, 7.227, 19.692], [5.281, 8.463, 12.542], [4.376, 8.859, 20.016], [3.335, 5.271, 23.79], [10.443, 6.957, 19.763], [11.027, 1.769, 23.739], [0.985, 7.315, 17.964], [8.587, 5.265, 23.792], [3.329, 8.77, 23.794], [10.981, 7.022, 21.783], [9.732, 7.018, 23.369], [1.746, 0.035, 18.272], [7.145, 8.766, 22.269], [1.689, 1.761, 20.14], [9.733, 0.016, 23.371], [1.626, 8.708, 20.118], [8.258, 3.513, 21.98], [4.737, 3.762, 15.698], [6.926, 8.784, 20.107], [4.479, 0.018, 23.37], [5.731, 0.016, 21.785], [8.26, 0.014, 21.983], [2.972, 1.671, 18.386], [5.732, 7.016, 21.782], [4.479, 7.019, 23.366], [4.481, 3.518, 23.371], [10.78, -0.009, 19.664], [6.957, 1.703, 20.13], [3.406, 1.441, 16.349], [1.896, 5.271, 22.263], [8.254, 8.871, 18.28], [7.164, 5.733, 16.462], [7.145, 5.265, 22.268], [8.259, 7.018, 21.981], [5.731, 3.517, 21.786], [10.982, 0.018, 21.784], [9.611, 1.761, 19.739], [11.028, 5.27, 23.736], [2.724, 5.222, 18.365], [8.415, 1.273, 15.954], [4.267, -0.095, 18.15], [3.009, 7.022, 21.975], [3.01, 0.021, 21.978], [5.973, 1.278, 14.765], [7.144, 1.764, 22.27], [8.36, 1.644, 17.983], [1.893, 8.771, 22.264], [6.019, 8.72, 15.453], [5.644, 0.049, 19.66], [11.023, 8.771, 23.739], [1.896, 1.77, 22.266], [3.334, 1.77, 23.795], [9.659, 3.312, 17.626], [8.641, 6.883, 18.73], [9.623, 4.989, 19.676], [6.924, 0.068, 18.034], [5.77, 8.766, 23.737], [9.732, 3.515, 23.367], [5.776, 1.766, 23.743], [5.778, 5.27, 23.742], [8.58, 8.767, 23.802], [3.01, 3.52, 21.98], [6.492, 5.349, 20.03], [10.777, 3.352, 19.615], [10.982, 3.516, 21.781], [2.941, 8.812, 18.52], [6.092, 7.056, 16.261], [4.222, 4.051, 18.61], [4.786, -0.158, 16.26], [4.473, 1.787, 19.727], [8.258, 1.92, 13.206], [3.682, 5.111, 15.35], [3.831, 6.858, 18.642], [7.16, 3.405, 18.142], [3.702, 2.06, 13.655], [6.493, 8.483, 13.763], [4.51, 6.579, 15.723], [2.988, 8.284, 13.805], [9.596, 8.81, 19.896], [10.072, 5.693, 16.536], [1.836, -0.066, 14.612], [7.703, 0.858, 14.466], [7.673, 9.77, 13.609], [3.18, 8.953, 16.377], [2.42, 1.593, 14.868], [8.734, 5.287, 13.373], [0.614, 3.914, 16.316], [5.164, 2.814, 14.289]]}, "run_times": ["melt and quench of 2 cells with the learned potential PET-MAD, 64 runs (166 atoms): 1,960 to 6,501 s each on 4 vCPUs (AMD EPYC, Intel Xeon).", "r²SCAN relaxation, 128 runs (166 atoms): 92 to 930 s each on 16 vCPUs (AMD EPYC, Intel Xeon).", "HSE06 single point, 4 runs (166 atoms): 463 to 975 s each on 16 vCPUs (AMD EPYC, Intel Xeon)."]}